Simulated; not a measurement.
{"formula": "Tl2MnZr2Te6", "space_group": "C2/m", "property": "Bader charges", "method": {"name": "r²SCAN+rVV10, with Bader's analysis of the density", "program": "our DFT code", "known_error": "In our tests on over 100 crystals, our DFT code's and VASP's mean charges of an element differed by 0.01 e in the median, and by about 0.3 e at most, in perchlorates, where our DFT code's match a calculation with all the electrons."}, "notes": ["A Bader charge is not an oxidation state: in a salt it's usually smaller, and in an alloy it also counts how the atoms share the space.", "Our own script averages the atoms' charges, and gives any maximum of the density on a bond between two like atoms of a non-metal or metalloid to those atoms.", "The values leave out spin–orbit coupling.", "The remaining notes are on the crystal's structure and ground state.", "The ground state's band edges weren't searched for again with spin–orbit coupling, so its gap with that may be too wide. The ground state's two gaps alone don't show whether spin–orbit coupling has inverted the bands.", "Without a U, the gap in r²SCAN+rVV10 of a compound with moments on an open d shell can be several times too narrow.", "With spin–orbit coupling a gap in r²SCAN+rVV10 is usually too narrow, unless the bands are inverted, so it needn't be nearer the real one than the gap without.", "r²SCAN+rVV10 can choose the wrong magnetic order, or give one to a crystal that really has none."], "structure": {"cell": {"a": 7.149, "b": 12.369, "c": 8.45, "beta": 106.6}, "sites": [["Tl", "4g", 0, 0.1679, 0], ["Mn", "2c", 0, 0, 0.5], ["Zr", "4h", 0, 0.331, 0.5], ["Te", "4i", 0.2661, 0, 0.2947], ["Te", "8j", 0.2387, 0.1643, 0.7079]], "relaxed_in": "r²SCAN+rVV10", "starting_structure": "a calculated one from the Alexandria database"}, "values": {"mean_charges_e": {"Tl": 0.5, "Mn": 1.02, "Zr": 1.81, "Te": -0.94}, "mean_basin_volumes_Å3": {"Tl": 31.6, "Mn": 13.9, "Zr": 15.3, "Te": 41.0}}, "ground_state": {"method": "r²SCAN+rVV10", "program": "our DFT code", "energy_above_hull_meV_per_atom": 31, "magnetic_order": "antiferromagnetic"}, "run_times": {"this_property": ["Our DFT code, r²SCAN+rVV10 single point with Bader charges (22 atoms, 64 k-points, spin-polarised): 90 s on 16 vCPUs (Intel Xeon)."]}}